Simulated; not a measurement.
{"formula": "Al3O3N", "space_group": "R-3m", "property": "point defect", "of": {"defect": "N vacancy"}, "method": {"name": "HSE06 supercell at one k-point, with the atoms held where r²SCAN left them after a search in PBEsol, and corrected for its size", "program": "VASP 6.6.1, with our DFT code for the band gap and the permittivities, and pydefect 0.10.1 for the correction", "known_error": "Seven anion vacancies' levels were 0.5 eV from measured ones on average."}, "notes": ["Charges from +3 to −3 were calculated, in a supercell of 84 atoms whose images lie 9.8 Å apart. There, at one mean-value k-point, away from Γ, VASP relaxed 16 defect structures with PBEsol, and then, with r²SCAN, the best at each charge that the defect held. A relaxation stops, often at its first step in the second functional, once it is predicted to gain under 4 meV more in the first or 8 meV in the second, and that gain is counted. One that runs out of steps may have up to 50 meV left. The size correction (after Kumagai and Oba) uses a static permittivity of 9.6 to 10.2 by axis.", "The remaining notes are on the crystal's structure and ground state.", "The gap in r²SCAN is typically 20 to 30% too narrow, by our tests."], "caution": "Some of these results are doubtful; see the notes after them.", "values": {"host_band_gap_eV": 5.85, "stable_charges": [3, 2, 1, 0, -1], "further_charges_may_be_stable": true, "transition_levels": [{"charges": "+3/+2", "above_valence_band_eV": 1.13, "below_conduction_band_eV": 4.72}, {"charges": "+2/+1", "above_valence_band_eV": 1.56, "below_conduction_band_eV": 4.29}, {"charges": "+1/0", "above_valence_band_eV": 5.15, "below_conduction_band_eV": 0.71}, {"charges": "0/-1", "above_valence_band_eV": 5.74, "below_conduction_band_eV": 0.11}]}, "structure": {"cell": {"a": 5.617, "c": 13.954}, "sites": [["Al", "3a", 0, 0, 0], ["Al", "6c", 0, 0, 0.3675], ["Al", "9d", 0.5, 0, 0.5], ["O", "18h", 0.1579, 0.8421, 0.0826], ["N", "6c", 0, 0, 0.2376]], "relaxed_in": "r²SCAN", "starting_structure": "a calculated one from the Materials Project"}, "ground_state": {"method": "r²SCAN", "program": "our DFT code", "energy_above_hull_meV_per_atom": 57, "magnetic_order": "none"}, "notes_on_the_results": {"notes": ["VASP then ran HSE06 on seven of the defect's structures and on the perfect cell, with the atoms held. Those are the states that were stable in r²SCAN or might become so, and the hybrid hasn't tested any other charge. The valence-band top is the perfect cell's highest level, moved by r²SCAN's step from its k-point to the true top, and the gap of 5.9 eV is HSE06's by our DFT code.", "As the Fermi level rises through the gap, the defect's charge goes from +3 to +2, then +1, then 0, then −1. (+3/+2) lies 1.13 eV above the valence-band top and 4.72 eV below the conduction-band bottom. (+2/+1) lies 1.56 eV above the valence-band top and 4.29 eV below the conduction-band bottom. (+1/0) lies 5.15 eV above the valence-band top and 0.71 eV below the conduction-band bottom. (0/−1) lies 5.74 eV above the valence-band top and 0.11 eV below the conduction-band bottom.", "Counting from the valence-band top, the study from r²SCAN's energies, in the same gap, has (+3/+2) at 1.14 eV; (+2/+1) at 1.72 eV; (+1/0) at 5.22 eV.", "At a charge of +3, its 4 nearest Al (at first 1.81 to 1.90 Å away) move by 0.2 to 0.6 Å outwards. At a charge of +2, with one unpaired electron, its 4 nearest Al (at first 1.81 to 1.90 Å away) move about 0.2 Å outwards. At a charge of +1, its 4 nearest Al (at first 1.81 to 1.90 Å away) move about 0.05 Å outwards. At a charge of 0, with one unpaired electron and 39% of the atoms' spin on one Al, its 4 nearest Al (at first 1.81 to 1.90 Å away) move by under 0.05 Å on average. At a charge of −1, its 4 nearest Al (at first 1.81 to 1.90 Å away) move by under 0.05 Å on average.", "The study in r²SCAN has these doubts, which the hybrid hasn't tested. With the Fermi level at the valence-band top, O on N's site and a distant vacancy of O together cost 2.1 eV less, so there this vacancy may turn into such a pair.", "The level (0/−1) lies so near the conduction-band bottom that the charge −1 may not be stable. HSE06 often makes so wide a gap too narrow, by a few tenths of an eV or, in the widest, by over 2 eV, so levels may lie further from one edge or both than is given, and one just inside the true gap may be missed.", "Another form of this crystal is 4 meV per atom lower, so this one may be unstable to a distortion that this supercell can't hold."]}, "run_times": {"this_property": ["Our DFT code, r²SCAN single point (14 atoms, 4×4×4 k-mesh): 5 s on 4 vCPUs (AMD EPYC).", "Our DFT code, HSE06 single point (14 atoms, 50 k-points): 9 s on 16 vCPUs (AMD EPYC).", "Our DFT code, r²SCAN single point with band energies (14 atoms, 5×5×5 k-mesh, bands at 4 k-points): 9 s on 4 vCPUs (AMD EPYC).", "Our DFT code, r²SCAN DFPT Γ-point phonons, permittivity and Born charges with their ground state (14 atoms, 4×4×4 k-mesh, further k-points of its own for the field's response): 13 s on 16 vCPUs (AMD EPYC).", "pydefect, finite-size charge corrections, 25 runs: 2 to 7 s each on 4 vCPUs, summing to 70 s.", "Its runs, timed or not, include those on the perfect crystal, and the semilocal search for the defect's structures."]}}